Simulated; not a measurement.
{"formula": "BaCeTcN4", "space_group": "P2_1/m", "property": "band gap", "method": {"name": "HSE06, without phonons or spin–orbit coupling", "program": "dft", "known_error": "We have no test on such magnets, and in our tests on 44 magnetic insulators of 3d metals HSE06 missed the measured gap by 0.7 eV on average."}, "notes": ["HSE06's band edges were sought on its k-mesh, at points where the ground state's bands lie at or near their edges, and where its own levels pointed to a narrower gap. So a place that symmetry doesn't fix is usually taken from those bands, and is only rough.", "Coordinates of k are in the reciprocal axes of the conventional cell.", "The remaining notes are on the crystal's structure and ground state.", "r²SCAN leaves the 4f electron of trivalent Ce at the Fermi level, which can make an insulator a metal. A partly filled 4f shell has several states in r²SCAN, and a calculation can end in one that is up to 0.1 eV per atom above the lowest.", "r²SCAN can choose the wrong magnetic order, or give one to a crystal that really has none."], "structure": {"cell": {"a": 6.129, "b": 5.853, "c": 7.412, "beta": 106.5}, "sites": [["Ba", "2e", 0.2189, 0.25, 0.4266], ["Ce", "2e", 0.2841, 0.25, 0.9441], ["Tc", "2e", 0.7464, 0.25, 0.8286], ["N", "2e", 0.9264, 0.25, 0.6727], ["N", "2e", 0.9303, 0.25, 0.0609], ["N", "4f", 0.4453, 0.5073, 0.2046]], "relaxed_in": "r²SCAN", "starting_structure": "a calculated one from the Alexandria database"}, "values": {"band_gap_eV": 1.82, "gap_type": "indirect", "valence_top_at": "zone-boundary point k = (0.5, 0.5, −0.5)", "conduction_bottom_at": "Γ", "least_direct_gap_eV": 1.93, "least_direct_gap_at": "near k = (0.15, 0, −0.01)", "sizes_of_the_largest_moments_within_atomic_spheres_μB": {"Ce": 0.93}}, "ground_state": {"method": "r²SCAN", "program": "dft", "energy_above_hull_meV_per_atom": 0, "band_gap_eV": 0.16, "magnetic_order": "antiferromagnetic"}, "run_times": {"this_property": ["HSE06 single point with band energies, 3 runs (14 atoms, 30 k-points, spin-polarised): from 10 min (bands at 10 k-points) to 12 min (bands at 5 k-points) on 16 vCPUs (Intel Xeon), summing to 33 min."]}}